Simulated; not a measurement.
{"formula": "Cr3MnPt12", "space_group": "P4/mmm", "property": "magnetic moments under pressure", "method": {"name": "r²SCAN, from cells of slightly less and more volume with the shape and atoms relaxed, at 0 K", "program": "dft", "known_error": "In our tests of r²SCAN on three strongly magnetic metals, the net moment's fall with pressure was within 12% of the measured one in two of them, but three times too small in YFe₂, and in 29 crystals whose d ln m/d ln V was 1 or more, another meta-GGA found no magnetic order in half, and typically differed by a factor of two in the rest."}, "notes": ["The values leave out spin–orbit coupling.", "The remaining notes are on the crystal's structure and ground state.", "A non-collinear magnetic order, of which none was calculated, may be lower.", "r²SCAN can give a metal moments that are too large, or that the real one lacks, and can choose the wrong order."], "caution": "The crystal's structure or ground state is in some doubt; see the notes after the results.", "values": {"log_moment_slope_with_log_volume": 0.62, "hydrostatic_bulk_modulus_GPa": 234}, "structure": {"cell": {"a": 3.906, "c": 15.587}, "sites": [["Cr", "1a", 0, 0, 0], ["Cr", "2g", 0, 0, 0.2494], ["Mn", "1b", 0, 0, 0.5], ["Pt", "1c", 0.5, 0.5, 0], ["Pt", "1d", 0.5, 0.5, 0.5], ["Pt", "2h", 0.5, 0.5, 0.2495], ["Pt", "4i", 0, 0.5, 0.1249], ["Pt", "4i", 0, 0.5, 0.374]], "relaxed_in": "r²SCAN", "starting_structure": "a guess, made by putting other elements into another crystal's structure, and relaxing or resizing it with learned potentials"}, "ground_state": {"method": "r²SCAN", "program": "dft", "energy_above_hull_meV_per_atom": 0, "magnetic_order": "antiferromagnetic"}, "notes_on_the_results": {"notes": ["With 2% less and more volume (steps of 0.02 in ln V), and the shape and atoms relaxed, in the same magnetic order, the pressure changes by +4.92 and −4.42 GPa, which is a bulk modulus of 234 GPa. Each 1% of volume changes a by 0.33% and c by 0.33%.", "The integral of the spin density's size, which is 1.01 μB per atom, changes by −1.25% when squeezed and by +1.23% when stretched, so d ln m/d ln V is 0.62.", "The remaining notes are on the crystal's structure and ground state.", "In its magnetic order, a distortion strains the crystal by up to 0.3% and shifts atoms by up to 0.04 Å, which is averaged out in the structure that is given."]}, "run_times": {"this_property": ["r²SCAN relaxation in a fixed cell, 6 runs (64 atoms, 126 k-points, spin-polarised): from 9.8 min (4 steps) to 14 min (5 steps) on 16 vCPUs (Intel Xeon), summing to 72 min."]}}